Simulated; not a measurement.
{"formula": "ZrRh3", "space_group": "Pm-3m", "property": "relaxed structure and ground state", "method": {"name": "LDA", "program": "dft", "in_general": "The crystal is relaxed with density functional theory in a plane-wave PAW code, using LDA, the local density approximation, with spin. DFT starts from a learned potential's guess (PET-MAD or PET-OMat) where that lies near the starting structure, and from the starting structure too where the guess goes far. A few collinear magnetic orders are tried wherever a moment survives, and the relaxation keeps the starting symmetry unless such an order lowers it. All this is at 0 K, for perfectly ordered crystals, without zero-point energy, spin–orbit coupling, a Hubbard U or long-range dispersion forces.", "caveats": ["Its PAW files were made for PBE, and in tests two programs' LDA formation energies typically differed by 0.01 eV per atom, and by 0.02 in oxides."]}, "values": {"volume_Å3_per_atom": 14.56, "density_g_per_cm3": 11.4, "formation_energy_eV_per_atom": -0.709, "band_gap_eV": 0.0, "magnetic_order": "none"}, "structure": {"cell": {"a": 3.876}, "sites": [["Zr", "1a", 0, 0, 0], ["Rh", "3c", 0, 0.5, 0.5]], "relaxed_in": "LDA", "starting_structure": "a measured one from the Crystallography Open Database", "before_relaxation": {"space_group": "Pm-3m", "cell": {"a": 3.92}, "sites": [["Zr", "1a", 0, 0, 0], ["Rh", "3c", 0, 0.5, 0.5]]}}, "measured": ["Measured at an unlisted temperature: a = 3.920 Å (Institute of Physics Conference Series 37, 85, 1978; COD 1539035). The relaxed volume is 3.3% smaller."], "notes_on_the_results": {"notes": ["Relaxed ZrRh₃: space group Pm-3m, 4 atoms in the primitive cell, 14.56 Å³ per atom, 11.40 g/cm³", "Neighbours: Zr has 12 Rh at 2.74 Å [cuboctahedron]. Rh has 4 Zr at 2.74 Å and 8 Rh at 2.74 Å [cuboctahedron]. The shortest Zr–Zr distance is 3.88 Å.", "Formation energy: −0.709 eV per atom, from ω-Zr (space group P6/mmm; LDA puts this form 15 meV per atom lower than hcp Zr) and fcc Rh (space group Fm-3m).", "Magnetism: no moments. No lower state came from starting with parallel or opposed spins.", "Band gap (LDA): none, so it is a metal. The density of states at the Fermi level, averaged over about 0.1 eV, is 0.85 per eV per atom."]}, "run_times": {"this_calculation": ["LDA single point, 11 runs: from 1 s (4 atoms, 9×9×9 k-mesh, light settings) to 14 s (8 atoms, 432 k-points, spin-polarised, light settings) on 4 vCPUs (AMD EPYC), summing to 45 s.", "LDA relaxation, 2 runs (4 atoms, 4 steps): 4 s (686 k-points) and 12 s (3,456 k-points) on 4 vCPUs (AMD EPYC).", "LDA single point with band energies (4 atoms, 686 k-points, bands at 140 k-points): 2 s on 4 vCPUs (AMD EPYC).", "Together these used 4.2 vCPU-minutes."]}}